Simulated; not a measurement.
{"formula": "LiB13C2", "space_group": "Imma", "property": "spin–orbit splittings at the band edges", "method": {"name": "r²SCAN with spin–orbit coupling", "program": "dft", "known_error": "In our tests on 11 semiconductors with no atom heavier than tellurium, r²SCAN's split-off energies were typically 5% under the measured ones (in Carrier and Wei, arXiv:cond-mat/0403409), while its gaps are usually too narrow, and its spin splittings have had only one test against measurement (Sakano et al., arXiv:1205.3005)."}, "notes": ["The bands, and so the gap, were made self-consistent with spin–orbit coupling, with no atom moved.", "The crystal has an inversion, which with time reversal keeps every level twofold, so no band's spins are split.", "Coordinates of k are in the reciprocal axes of the conventional cell.", "The remaining notes are on the crystal's structure and ground state.", "The gap in r²SCAN is typically 20 to 30% too narrow, by our tests."], "structure": {"cell": {"a": 5.664, "b": 10.81, "c": 8.028}, "sites": [["Li", "4e", 0, 0.25, 0.1962], ["B", "4e", 0, 0.25, 0.8641], ["B", "8h", 0, 0.0738, 0.6772], ["B", "8h", 0, 0.1667, 0.4878], ["B", "16j", 0.1604, 0.0689, 0.3408], ["B", "16j", 0.2469, 0.0717, 0.9485], ["C", "8h", 0, 0.1193, 0.8704]], "relaxed_in": "r²SCAN", "starting_structure": "a calculated one from the Materials Project"}, "values": {"r²SCAN_gap_without_the_coupling_eV": 2.8, "r²SCAN_gap_with_the_coupling_eV": 2.8, "valence_top_at": "near k = (0, 1, 0.08)", "conduction_bottom_at": "near k = (0.22, 0, 0)", "valence_spin_splitting_meV": 0, "valence_spin_splitting_coefficient_α_eV_Å": 0, "conduction_spin_splitting_meV": 0, "conduction_spin_splitting_coefficient_α_eV_Å": 0}, "ground_state": {"method": "r²SCAN", "program": "dft", "energy_above_hull_meV_per_atom": 0, "magnetic_order": "none"}, "notes_on_the_results": {"notes": ["Without the coupling, neither edge is a threefold level that lies clear of the other bands, so no split-off energy is given."]}, "run_times": {"this_property": ["r²SCAN+SOC single point with band energies (32 atoms, 45 k-points, with a search for the band edges over many further k-points): 16 s on 16 vCPUs (AMD EPYC)."]}}